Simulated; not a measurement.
{"formula": "ScTiAs", "space_group": "P4/nmm", "property": "electric field gradients and quadrupole couplings", "method": {"name": "r²SCAN", "program": "dft", "known_error": "In our tests on 74 crystals, none a known magnet or with a U, 83 quadrupole couplings lay typically 10% from the measured ones, but small ones can be far off, and in four salts with nearly degenerate d orbitals Fe's Mössbauer splittings were mostly 1.6 to 3 times too large."}, "notes": ["The gradients are for atoms at rest. Vzz is the tensor's principal value of largest size. A coupling is the size of eQVzz/h, for the isotope's tabulated quadrupole moment Q (Stone, IAEA, INDC(NDS)-0833, 2021).", "The gradients are those of the magnetic state, whose order, uneven filling of the orbitals or slight distortion can give a site a gradient or an asymmetry that the structure's symmetry forbids. Where it makes a site's atoms differ, the largest is given. An NQR line leaves out the hyperfine field of that order, which would split it."], "caution": "Some of these results are doubtful; see the notes after them.", "values": {"sites": {"Sc": {"Vzz_1e21_V_per_m2": -2.52, "asymmetry": 0.01, "isotope": "45Sc", "quadrupole_coupling_size_MHz": 13.4, "highest_NQR_line_MHz": 2.88}, "Ti": {"Vzz_1e21_V_per_m2": 1.37, "asymmetry": 0.04, "isotope": "49Ti", "quadrupole_coupling_size_MHz": 8.16, "highest_NQR_line_MHz": 1.75}, "As": {"Vzz_1e21_V_per_m2": 0.69, "asymmetry": 0.1, "Vzz_axis": "towards a neighbouring Sc", "isotope": "75As", "quadrupole_coupling_size_MHz": 5.22, "highest_NQR_line_MHz": 2.61}}}, "structure": {"origin_choice": 2, "cell": {"a": 3.831, "c": 7.293}, "sites": [["Sc", "2c", 0.25, 0.25, 0.3542], ["Ti", "2a", 0.75, 0.25, 0], ["As", "2c", 0.25, 0.25, 0.7381]], "relaxed_in": "r²SCAN", "starting_structure": "a calculated one from the Alexandria database"}, "ground_state": {"method": "r²SCAN", "program": "dft", "energy_above_hull_meV_per_atom": 0, "magnetic_order": "antiferromagnetic", "kind_of_order_is_decided_in_this_method": false}, "notes_on_the_results": {"notes": ["By Löwdin's projections, As's p orbital along the axis of Vzz holds 1.38 electrons, and the two across it 1.36 each on average. These counts move charge from anions to cations, so they compare only between sites with like neighbours, and to about 0.03 electron. In our tests an imbalance of under 0.2 electron followed the gradient poorly.", "At Sc and Ti, a coarser mesh of k-points may change the gradient by up to a quarter, or by 0.04 × 10²¹ V/m² where it is small.", "The remaining notes are on the crystal's structure and ground state.", "The magnetic order is undecided, since the lowest states are too close to rank with confidence. DFT often gives a metal weak moments that the real one lacks, so this one's may not be real."]}, "run_times": {"this_property": ["r²SCAN single point with electric field gradients, 2 runs (12 atoms, spin-polarised): 54 s (400 k-points) and 2.5 min (864 k-points) on 16 vCPUs (AMD EPYC).", "r²SCAN single point (12 atoms, 400 k-points, spin-polarised): 70 s on 16 vCPUs (AMD EPYC).", "Together these used 73 vCPU-minutes."]}}